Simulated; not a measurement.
{"material": "amorphous Si₇₃Ca₂₇ oxynitride with 35% N", "family": "silicate glasses and oxynitrides", "design": {"base": "Si", "second": "Ca", "second_percent": 27, "third": null, "third_percent": 0, "fourth": null, "fourth_percent": 0, "nitrogen": 35}, "nominal_atomic_percent": {"Ca": 10.92, "N": 20.84, "O": 38.71, "Si": 29.53}, "method": "One cell of this glass, which learned potentials quenched from the melt and DFT then relaxed. One cell's values scatter about the glass's. Springs kept the hot anions from pairing. So fast a quench leaves more disorder than a real glass has, and the composition may really crystallise or unmix. VASP then calculated the cells in r²SCAN+rVV10 at one k-point, without spin. A cell counts as relaxed if no force is over 0.15 eV/Å. A learned potential proposes how the ions follow a strain or a field, and directions in which it slides are pinned. That can leave one cell's modulus a fifth too high. The moduli are Voigt's averages, an upper bound. Neighbours are counted within 1.32 times the cation's usual distance to its three nearest anions, and their means are over the cations. The mean bond length averages each kind of bond's median. The formation energy is from the elements' crystals and molecules, whose runs had their own cutoff and k-meshes, with no correction. The electrons' responses are plain r²SCAN's. The spectrum is of independent electrons on a finer mesh, with the empty bands raised by HSE06's shift. Tauc's line is fitted where α is 30,000 to 200,000 per cm, and no gap is given where it ends well below the cells' lowest transitions. The index is at 633 nm, from ε∞ in a finite field, with that spectrum's dispersion.", "check_against_measurements": {"summary": "Against measurements on dense films and bulk glasses of oxides and oxynitrides, this method's mean error, and its root-mean-square error in a change, were: density 1% low and 5% (45 cases); Young's modulus 18% low and 21% (29 cases); index 1% high and 3% (34 cases); dielectric constant κ 3% low and 37% (76 cases); Tauc gap 13% low and 23% (31 cases, and 1 with no value). Over amorphous materials of all sorts, they were 1% high and 2% for 50 bond lengths, and 1% high and 13% for 53 coordination numbers. No formation energy or thermal conductivity was compared.", "properties": {"density": {"bar": "met", "least_change_taken_as_resolved": "12%"}, "Young's modulus": {"bar": "missed, with an error in a change of 21% (23% among films), against a bar of 11% and 64% for predicting no change", "least_change_taken_as_resolved": "26%"}, "refractive index": {"bar": "missed, with an error in a change of 4.1% among films, against a bar of 3.5% and 19% for predicting no change", "least_change_taken_as_resolved": "7%"}, "dielectric constant κ": {"bar": "missed, with an error in a change of 37% (45% among films), against a bar of 15% and 90% for predicting no change", "least_change_taken_as_resolved": "45%"}, "Tauc gap": {"bar": "missed, with an error in a change of 23%, against a bar of 9% and 39% for predicting no change", "least_change_taken_as_resolved": "26%"}, "mean bond length": {"bar": "missed, with an error in a change of 2.7% among films, against a bar of 2% and 22% for predicting no change", "least_change_taken_as_resolved": "4%"}, "mean coordination number": {"bar": "missed, with an error in a change of 13% (15% among films), against a bar of 10% and 69% for predicting no change", "least_change_taken_as_resolved": "17%"}}}, "atoms_in_the_cell": {"Ca": 11, "N": 22, "O": 40, "Si": 31}, "density_g_per_cm3": 2.586, "youngs_modulus_gpa": 76.258, "mean_coordination": 4.381, "mean_bond_length_angstrom": 1.915, "formation_energy_ev_per_atom": -2.362, "bulk_modulus_gpa": 61.476, "shear_modulus_gpa": 29.483, "failures": [], "structure_from_the_learned_potential": {"cubic_cell_side_angstrom": 11.342, "positions_angstrom": {"Ca": [[5.383, 6.236, 6.722], [3.033, 10.892, 10.606], [3.185, 3.034, 1.97], [3.067, 10.339, 2.775], [7.075, 0.387, 4.698], [0.639, 1.92, 9.405], [4.232, 6.746, 2.088], [5.837, 4.667, 4.042], [7.756, 4.738, 9.069], [10.93, 0.358, 3.543], [10.159, 7.529, 8.255]], "N": [[9.993, 1.427, 7.964], [11.099, 5.724, 9.5], [4.162, 6.355, 11.063], [10.011, 5.897, 5.221], [7.39, 4.607, 5.881], [11.125, 1.954, 5.31], [7.734, 2.714, 1.157], [1.266, 7.512, 4.891], [7.187, 11.246, 0.5], [1.168, 4.525, 5.058], [10.363, 3.881, 3.197], [5.868, 2.259, 5.61], [5.688, 9.776, 4.914], [3.549, 3.091, 4.326], [1.342, 7.727, 1.921], [4.102, 3.868, 9.567], [3.638, 5.899, 4.579], [1.407, 4.593, 1.553], [3.735, 4.108, 6.694], [2.637, 6.059, 8.691], [4.48, 10.408, 7.568], [10.695, 2.698, 0.547]], "O": [[8.683, 8.517, 1.335], [7.648, 0.367, 9.086], [11.336, 6.208, 3.224], [10.778, 6.312, 0.833], [3.453, 1.342, 6.551], [5.947, 7.115, 3.626], [2.107, 0.247, 8.605], [8.666, 6.212, 7.574], [8.717, 9.672, 10.233], [5.343, 4.141, 1.977], [6.091, 9.783, 9.877], [5.771, 5.804, 8.824], [6.289, 0.744, 2.574], [0.933, 2.377, 2.934], [7.419, 2.705, 7.934], [10.377, 8.565, 3.376], [1.52, 3.903, 8.321], [5.833, 9.4, 2.238], [5.854, 8.43, 7.46], [9.805, 3.875, 6.909], [8.695, 2.55, 10.052], [0.469, 6.242, 7.091], [3.449, 8.357, 3.506], [7.886, 8.85, 3.786], [8.756, 6.393, 2.886], [8.466, 1.968, 5.742], [5.153, 2.336, 0.151], [2.634, 1.921, 10.956], [10.948, 8.965, 11.32], [3.764, 8.139, 6.096], [4.343, 11.105, 1.041], [1.809, 7.853, 10.613], [1.064, 9.983, 3.628], [9.015, 4.749, 11.116], [1.774, 10.112, 0.811], [8.866, 0.624, 2.74], [3.891, 8.534, 9.422], [4.424, 1.176, 9.157], [6.34, 4.572, 10.964], [9.182, 7.213, 10.404]], "Si": [[4.914, 9.315, 6.288], [3.021, 7.464, 4.772], [8.52, 1.682, 8.69], [0.254, 3.202, 4.332], [4.237, 2.57, 5.797], [3.536, 0.468, 7.902], [0.751, 6.102, 1.779], [9.386, 8.609, 11.25], [9.143, 3.131, 0.162], [9.984, 2.253, 6.49], [8.939, 5.174, 6.359], [3.146, 4.401, 8.268], [0.992, 5.497, 8.471], [2.902, 4.47, 5.088], [7.213, 2.948, 6.282], [7.732, 1.068, 1.727], [9.924, 5.477, 3.575], [8.938, 8.043, 2.869], [10.134, 5.885, 10.787], [6.232, 8.694, 3.712], [5.828, 10.862, 1.505], [7.415, 10.659, 10.27], [5.134, 9.262, 8.689], [4.038, 2.328, 10.275], [0.686, 8.411, 3.486], [5.042, 5.248, 10.156], [0.414, 6.062, 5.427], [1.137, 8.687, 0.515], [6.184, 3.441, 0.797], [3.146, 7.138, 9.976], [0.128, 3.439, 1.835]]}}, "structure_relaxed_by_dft": {"cubic_cell_side_angstrom": 11.322, "positions_angstrom": {"Ca": [[5.402, 6.249, 6.687], [3.033, 10.871, 10.579], [3.178, 3.009, 1.953], [3.043, 10.313, 2.748], [7.097, 0.385, 4.69], [0.633, 1.936, 9.442], [4.269, 6.721, 2.082], [5.834, 4.648, 4.046], [7.748, 4.744, 9.054], [10.923, 0.362, 3.519], [10.168, 7.537, 8.223]], "N": [[9.978, 1.435, 7.976], [11.058, 5.675, 9.456], [4.144, 6.34, 11.04], [10.003, 5.893, 5.204], [7.4, 4.599, 5.865], [11.13, 1.934, 5.315], [7.707, 2.73, 1.188], [1.274, 7.493, 4.862], [7.167, 11.246, 0.511], [1.176, 4.513, 5.039], [10.35, 3.862, 3.195], [5.879, 2.25, 5.587], [5.68, 9.782, 4.918], [3.562, 3.085, 4.309], [1.347, 7.706, 1.903], [4.105, 3.857, 9.542], [3.639, 5.887, 4.561], [1.397, 4.571, 1.533], [3.755, 4.104, 6.666], [2.626, 6.036, 8.67], [4.452, 10.391, 7.57], [10.665, 2.67, 0.55]], "O": [[8.625, 8.484, 1.322], [7.616, 0.364, 9.062], [11.315, 6.194, 3.207], [10.756, 6.302, 0.818], [3.461, 1.356, 6.549], [5.945, 7.1, 3.673], [2.087, 0.273, 8.595], [8.672, 6.204, 7.57], [8.684, 9.661, 10.221], [5.323, 4.184, 1.974], [6.056, 9.774, 9.885], [5.755, 5.798, 8.792], [6.259, 0.745, 2.588], [0.939, 2.36, 2.928], [7.404, 2.713, 7.923], [10.35, 8.54, 3.346], [1.533, 3.872, 8.287], [5.82, 9.373, 2.242], [5.85, 8.428, 7.452], [9.811, 3.871, 6.896], [8.637, 2.54, 10.06], [0.483, 6.229, 7.068], [3.468, 8.342, 3.484], [7.873, 8.839, 3.795], [8.726, 6.369, 2.876], [8.473, 1.96, 5.74], [5.129, 2.348, 0.181], [2.623, 1.925, 10.949], [10.909, 8.957, 11.322], [3.766, 8.122, 6.081], [4.327, 11.082, 1.036], [1.776, 7.832, 10.572], [1.057, 9.954, 3.605], [8.991, 4.74, 11.106], [1.768, 10.096, 0.792], [8.837, 0.631, 2.766], [3.872, 8.514, 9.409], [4.413, 1.169, 9.158], [6.332, 4.568, 10.934], [9.171, 7.199, 10.36]], "Si": [[4.896, 9.315, 6.286], [3.023, 7.451, 4.751], [8.494, 1.682, 8.688], [0.265, 3.185, 4.335], [4.249, 2.568, 5.78], [3.521, 0.478, 7.895], [0.752, 6.085, 1.758], [9.349, 8.586, 11.225], [9.113, 3.124, 0.18], [9.989, 2.242, 6.494], [8.942, 5.173, 6.347], [3.158, 4.392, 8.238], [0.987, 5.463, 8.446], [2.907, 4.46, 5.07], [7.217, 2.943, 6.267], [7.706, 1.078, 1.742], [9.903, 5.461, 3.562], [8.903, 8.02, 2.858], [10.114, 5.866, 10.756], [6.214, 8.687, 3.728], [5.814, 10.84, 1.512], [7.386, 10.651, 10.263], [5.116, 9.246, 8.685], [4.032, 2.331, 10.267], [0.68, 8.378, 3.463], [5.031, 5.243, 10.132], [0.423, 6.05, 5.404], [1.128, 8.668, 0.504], [6.171, 3.459, 0.807], [3.125, 7.118, 9.952], [0.126, 3.421, 1.83]]}}, "run_times": ["melt and quench on the learned potential PET-MAD-S 1.6 (with VASP's single points, to correct its pressure), 6 runs (96 to 104 atoms): 5,140 to 7,930 s each on 4 vCPUs (AMD EPYC).", "r²SCAN+rVV10 relaxation in VASP, 6 runs (96 to 104 atoms): 212 to 622 s each on 16 vCPUs (AMD EPYC, Intel Xeon).", "r²SCAN response to a field in VASP, 4 runs (96 to 104 atoms): 762 to 2,087 s each on 16 vCPUs (AMD EPYC, Intel Xeon).", "r²SCAN+rVV10 force constants in VASP, 4 runs (96 to 104 atoms): 599 to 1,111 s each on 16 vCPUs (AMD EPYC, Intel Xeon).", "r²SCAN+rVV10 elastic constants in VASP, 6 runs (96 to 104 atoms): 838 to 1,566 s each on 16 vCPUs (AMD EPYC, Intel Xeon).", "HSE06 levels in VASP, 4 runs (96 to 104 atoms): 146 to 227 s each on 16 vCPUs (AMD EPYC).", "r²SCAN optical spectrum in VASP, 4 runs (96 to 104 atoms): 575 to 760 s each on 16 vCPUs (AMD EPYC, Intel Xeon)."]}